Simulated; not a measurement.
{"formula": "Ba3Sr2CaO6", "space_group": "C2/m", "property": "relaxed structure and formation energy", "method": {"name": "r²SCAN", "program": "dft", "known_error": "On oxides and halides in our tests, it missed measured formation enthalpies by 0.07 eV per atom and volumes by 1% on average. Its competing phases and elements may have used any of our builds. Put on one zero, their energies agreed within 0.13 meV per atom in nine of ten, but about one magnetic run in fifty ended in another state."}, "notes": ["A learned potential took the relaxation's first steps, and DFT finished it. No distortion of lower symmetry was looked for, except any that an order of spins or orbitals brings, so the crystal may be unstable against one.", "The hull is built from a list of measured and predicted phases of these elements, in the same method. Most of those were relaxed by a learned potential and then loosely by DFT, which in a few left the potential's cell as it was.", "A label such as Ba1 counts that element's sites, in the structure's order.", "The formation energy is relative to bcc Ba, fcc Sr (ferromagnetic in r²SCAN, unlike the real metal; the moments lower that metal by about 8 meV per Sr atom), fcc Ca and O₂ molecules.", "Our list of phases has no other structure of this formula, so none was compared.", "The gap in r²SCAN is typically 20 to 30% too narrow, by our tests."], "values": {"formation_energy_eV_per_atom": -2.854, "energy_above_hull_meV_per_atom": 54, "cohesive_energy_eV_per_atom": 5.26, "band_gap_eV": 2.97, "gap_is_direct": true, "least_direct_gap_eV": 2.97, "density_g_per_cm3": 5.4, "volume_Å3_per_atom": 18.55, "magnetic_order": "none", "dimensions_of_bonding": 3, "is_polar": false, "nearest_neighbours_Å": {"Ca–O": 2.52, "Sr–O": 2.6, "Ba–O": 2.69}, "neighbours": {"Ba1": "6 O (4 at 2.70 and 2 at 2.77 Å) [BaO₆ octahedron, angles 84 to 96°]", "Ba2": "6 O (2 at 2.69, 2 at 2.70 and 2 at 2.79 Å) [BaO₆ octahedron, angles 84 to 94°]", "Sr": "6 O (4 at 2.60 and 2 at 2.61 Å) [SrO₆ octahedron, angles 85 to 94°]", "Ca": "6 O at 2.52 Å [CaO₆ octahedron]", "O1": "1 Ca at 2.52 Å, 2 Sr at 2.61 Å and 3 Ba (2 at 2.69 and 1 at 2.77 Å)", "O2": "1 Ca at 2.52 Å, 2 Sr at 2.60 Å and 3 Ba (2 at 2.70 and 1 at 2.79 Å)"}, "shortest_distances_of_other_pairs_Å": {"Ba–Ba": 3.71, "Sr–Ca": 3.73, "Sr–Sr": 3.73, "Ba–Ca": 3.75, "Ba–Sr": 3.76}, "lowest_mixture_of_other_formulas": [{"formula": "BaO", "space_group": "Fm-3m", "share_of_atoms": 0.5, "formation_energy_eV_per_atom": -2.759, "structure_is_from": "the Materials Project"}, {"formula": "SrO", "space_group": "Fm-3m", "share_of_atoms": 0.333, "formation_energy_eV_per_atom": -2.976, "structure_is_from": "the Materials Project"}, {"formula": "CaO", "space_group": "Fm-3m", "share_of_atoms": 0.167, "formation_energy_eV_per_atom": -3.219, "structure_is_from": "the Materials Project"}], "energy_above_that_mixture_meV_per_atom": 54}, "structure": {"cell": {"a": 6.465, "b": 11.194, "c": 6.517, "beta": 109.3}, "sites": [["Ba", "2a", 0, 0, 0], ["Ba", "4g", 0, 0.3344, 0], ["Sr", "4h", 0, 0.167, 0.5], ["Ca", "2d", 0, 0.5, 0.5], ["O", "4i", 0.2537, 0, 0.7302], ["O", "8j", 0.2376, 0.3387, 0.7288]], "relaxed_in": "r²SCAN", "before_relaxation": {"source": "a calculated one from the Alexandria database", "space_group": "C2/m", "cell": {"a": 6.543, "b": 11.345, "c": 6.576, "beta": 109.26}, "sites": [["Ba", "2a", 0, 0, 0], ["Ba", "4g", 0, 0.3346, 0], ["Sr", "4h", 0, 0.1667, 0.5], ["Ca", "2d", 0, 0.5, 0.5], ["O", "4i", 0.2528, 0, 0.7304], ["O", "8j", 0.2378, 0.3384, 0.7284]]}}, "notes_on_the_results": {"notes": ["Through its 6 O, each Ba shares edges with 6 Ba, 4 Sr and 2 Ca, and corners with 4 Sr and 2 Ca. Through its 6 O, Sr shares edges with 6 Ba, 3 Sr and 3 Ca, and corners with 6 Ba. Through its 6 O, Ca shares edges with 6 Ba and 6 Sr, and corners with 6 Ba.", "No moments survive from a start with parallel spins.", "The band gap is direct, at the zone-boundary point k = (0.5, 0.5, −0.5). Here k is in the reciprocal axes of the conventional cell."]}, "run_times": {"relaxation_and_ground_state": ["The learned potential PET-MAD, first guess at the structure, which DFT may not use (12 atoms): 16 s on 4 vCPUs (AMD EPYC).", "r²SCAN single point, 2 runs (12 atoms): 15 s (36 k-points, spin-polarised) and 23 s (192 k-points) on 4 vCPUs (AMD EPYC).", "r²SCAN relaxation (12 atoms, 36 k-points, 3 steps): 19 s on 4 vCPUs (AMD EPYC).", "r²SCAN single point with band energies (12 atoms, 36 k-points, bands at 107 k-points): 9 s on 16 vCPUs (AMD EPYC).", "r²SCAN single point with band energies (12 atoms, 36 k-points, bands at 64 k-points): 18 s on 4 vCPUs (AMD EPYC).", "Together these used 8.5 vCPU-minutes."]}}